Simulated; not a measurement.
{"formula": "NiMn3Cm4O12", "space_group": "P-1", "property": "Bader charges", "method": {"name": "r²SCAN+U (U = 2.4 eV on Ni and 1.7 eV on Mn), with Bader's analysis of the density", "program": "our DFT code", "known_error": "In our tests on over 100 crystals, our DFT code's and VASP's mean charges of an element differed by 0.01 e in the median, and by about 0.3 e at most, in perchlorates, where our DFT code's match a calculation with all the electrons."}, "notes": ["Sites are numbered by element in the order of the structure's list, and are given only where an element's atoms differ by 0.05 e or more.", "A Bader charge is not an oxidation state: in a salt it's usually smaller, and in an alloy it also counts how the atoms share the space.", "Our own script averages the atoms' charges, and gives any maximum of the density on a bond between two like atoms of a non-metal or metalloid to those atoms.", "The values leave out spin–orbit coupling.", "The remaining notes are on the crystal's structure and ground state.", "Nearly all the compounds of Cm from which the hull is built are copies of like elements' compounds, so a missing competing phase is likelier than usual.", "In our tests on oxides, the gap in r²SCAN with a U missed measured ones by 0.5 eV on average, and was about as often too wide as too narrow.", "r²SCAN+U can choose the wrong magnetic order, or give one to a crystal that really has none."], "caution": "The crystal's structure or ground state is in some doubt; see the notes after the results.", "values": {"mean_charges_e": {"Ni": 1.33, "Mn": 1.86, "Cm": 2.13, "O": -1.28}, "charges_of_unlike_sites_e": {"Mn1": 1.81, "Mn2": 1.95, "Mn3": 1.81}, "mean_basin_volumes_Å3": {"Ni": 8.4, "Mn": 7.2, "Cm": 16.1, "O": 11.5}}, "structure": {"cell": {"a": 5.37, "b": 5.629, "c": 7.692, "alpha": 89.78, "beta": 89.66, "gamma": 89.27}, "sites": [["Ni", "1a", 0, 0, 0], ["Mn", "1b", 0, 0, 0.5], ["Mn", "1e", 0.5, 0.5, 0], ["Mn", "1h", 0.5, 0.5, 0.5], ["Cm", "2i", 0.0157, 0.5645, 0.753], ["Cm", "2i", 0.487, 0.0598, 0.7515], ["O", "2i", 0.0875, 0.0209, 0.2562], ["O", "2i", 0.214, 0.3052, 0.9547], ["O", "2i", 0.2154, 0.3119, 0.548], ["O", "2i", 0.2947, 0.8041, 0.5463], ["O", "2i", 0.3075, 0.7846, 0.9507], ["O", "2i", 0.407, 0.525, 0.2406]], "relaxed_in": "r²SCAN+U (U = 2.4 eV on Ni and 1.7 eV on Mn)", "starting_structure": "a guess, made by putting other elements into another crystal's structure, with its cell estimated from like compounds, by learned potentials and a fit to DFT's volumes"}, "ground_state": {"method": "r²SCAN+U", "program": "our DFT code", "energy_above_hull_meV_per_atom": 4, "magnetic_order": "ferrimagnetic", "kind_of_order_is_decided_in_this_method": false}, "notes_on_the_results": {"notes": ["The remaining notes are on the crystal's structure and ground state.", "The magnetic order is undecided, since the lowest states are too close to rank with confidence."]}, "run_times": {"this_property": ["Our DFT code, r²SCAN+U single point with Bader charges (20 atoms, 168 k-points, spin-polarised): 58 s on 16 vCPUs (AMD EPYC)."]}}